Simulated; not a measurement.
{"formula": "AgCuAs2O6", "space_group": "C2/c", "property": "magnetic ground state among collinear orders", "method": {"name": "r²SCAN", "program": "dft", "known_error": "On insulators without a U in our tests, it told rightly whether a magnet has a net moment or is an antiferromagnet in 124 of 135, missed measured ordered moments by 0.4 μB on average, and gave an order to 9 of 22 that really have none. Its competing phases and elements may have used any of our builds. Put on one zero, their energies agreed within 0.13 meV per atom in nine of ten, but about one magnetic run in fifty ended in another state."}, "notes": ["r²SCAN binds monovalent Cu in oxides too weakly against divalent Cu and the metal, by about 0.1 eV for each Cu atom in our test against measurement. So it makes Cu₂O unstable against CuO and Cu, though the real one is stable.", "r²SCAN puts Cu's and Ag's filled d levels too high, so such a compound's gap is typically 0.8 to 1.5 eV too narrow, and can close."], "structure": {"cell": {"a": 10.716, "b": 10.468, "c": 5.182, "beta": 106.85}, "sites": [["Ag", "4e", 0, 0.0991, 0.25], ["Cu", "4e", 0, 0.7402, 0.25], ["As", "8f", 0.2007, 0.4125, 0.2078], ["O", "8f", 0.1198, 0.2787, 0.0983], ["O", "8f", 0.1382, 0.0901, 0.6966], ["O", "8f", 0.1404, 0.4618, 0.4753]], "relaxed_in": "r²SCAN", "starting_structure": "a calculated one from the Alexandria database"}, "values": {"magnetic_order": "none", "kind_of_order_is_decided_in_this_method": true, "net_moment_μB_per_formula_unit": 0.0}, "ground_state": {"method": "r²SCAN", "program": "dft", "energy_above_hull_meV_per_atom": 97}, "notes_on_the_results": {"notes": ["No lower state came from starting with parallel or opposed spins."]}}